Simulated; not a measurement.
{"material": "YRh₂ on GaN(0001)", "family": "contacts to nitride semiconductors", "design": {"semiconductor": "GaN", "face": "(0001)", "contact": "YRh2"}, "name": "YRh₂ on GaN(0001)", "semiconductor": "GaN", "semiconductor_face": "(0001)", "contact": "YRh2", "contact_structure": "relaxed from COD 1537870", "contact_space_group": "Fd-3m", "spin": "none, so any magnetic order is left out", "terminating_element": null, "segregated_element": null, "method": "Periodic cells of alternating semiconductor and contact, each with two interfaces and its own orientation of the contact, which takes the strain. The learned potential PET-MAD chose each cell's endings and arrangement. Our DFT code then relaxed all but the semiconductor's middle in r²SCAN (PAW, 480 eV). A barrier joins r²SCAN's Fermi level to the bulk's HSE06 band edges through the electrostatic potential in that middle, with spin–orbit coupling in the valence edge. It is the named face's, and the interface energy is the mean of that face's and the opposite one's. The interface energy is against the bulk semiconductor and the strained contact, whose strain energy is the learned potential's, at the chemical potentials given, which are in the middle of any range that is left free, and against the pure element for any added atoms. That with no reservoir has each cell at the potentials that favour it least, of those that the two crystals allow. A relaxation has settled once its forces are under 0.12 eV/Å and the next step promises under 0.03 eV, or once they are under 0.35 eV/Å and two steps have gained under 0.03 eV.", "check_against_measurements": {"summary": "This method failed its comparison with measurements on such contacts. Against published electron barriers of 13 contacts on GaN and AlN, it was 1.16 eV off (root mean square), though studies of n-type and p-type layers differ by more than that among themselves. Within one study, the difference between two contacts was 1.00 eV off, which is worse than the 0.42 eV of predicting none. AlGaN₂, BN, most compounds and interface energies are unchecked. That comparison came before the search was made to favour stoichiometric faces, and a rerun of most of its cases was still worse than predicting none. The calculated gaps of GaN and AlN are 3.15 and 5.61 eV, against a measured 3.43 (Liu et al., MRS Proceedings) and 6.02 (Physical Review B 82, 075208, 2010). So these values are this method's, and aren't known to be a real contact's.", "properties": {}}, "notes": ["with one cell, the barrier is that of the arrangement found, and another search could give a different one", "on this polar face the barrier is rough, as the potential's slope in the semiconductor's middle is followed in a straight line to the face", "every interface is clean and at 0 K; the search lets the outer 3 to 4 Å of each crystal mix, which for a reactive metal can take up most or all of the contact, as that may be only 11 Å thick", "the search is short and can miss the lowest arrangement, and the barriers have no image lowering or band bending", "the k-mesh is shifted to leave out the zone's centre, so states at a band's very edge aren't sampled; a negative barrier means that the Fermi level lies in the band, and its size is rough", "VASP supplied the band edges' small steps from the k-mesh to the true extrema, and the spin–orbit shift", "in choosing the cells, any more or less N than a stoichiometric face has was priced at whichever end of the semiconductor's range of chemical potentials favours it least", "the search could add or remove outer atoms, so the element that meets the contact needn't be the one that usually ends this face"], "electron_barrier_eV": 1.6, "hole_barrier_eV": 1.55, "hse06_band_gap_eV": 3.15, "interface_energy_J_per_m2": 0.81, "interface_energy_with_no_reservoir_J_per_m2": 1.17, "values_are": "means over the cells", "cells_without_a_result": 0, "barrier_standard_error_eV": 0.27, "barrier_standard_error_is": "from the 0.27 eV by which such a contact's cells usually scatter", "chemical_potentials_against_the_elements_eV": {"Ga": -0.65, "N": -0.65, "Y": -1.18, "Rh": -0.59}, "cells": [{"contact_face": "(111)", "contact_strains_percent": [4.2, 4.2], "area_angstrom2": 26.4, "formula": "Ga26N26Rh12Y7", "electron_barrier_eV": 1.6, "hole_barrier_eV": 1.55, "interface_energy_J_per_m2": 0.81, "rough_electron_barrier_at_the_opposite_face_eV": -0.16, "k_mesh": [6, 6, 1], "largest_force_eV_per_angstrom": 0.11, "relaxation_settled": true, "thickest_mixed_layer_angstrom": 0.0, "contact_atoms": 19, "contact_atoms_over_3.6_angstrom_from_the_semiconductors": 12, "structure_from_the_learned_potential": {"lattice_angstrom": [[0.0, 5.523, 0.0], [-4.783, -2.761, 0.0], [1.646, 0.748, 36.086]], "species": ["Rh", "Rh", "Rh", "Y", "Rh", "Y", "N", "N", "N", "Ga", "Ga", "Ga", "N", "N", "N", "Ga", "Ga", "Ga", "N", "N", "N", "Ga", "Ga", "Ga", "N", "N", "N", "Ga", "Ga", "Ga", "N", "N", "N", "Ga", "Ga", "Ga", "N", "N", "N", "Ga", "Ga", "Ga", "N", "N", "N", "Ga", "Ga", "Ga", "N", "N", "Ga", "N", "Ga", "Ga", "N", "N", "Ga", "Ga", "Y", "Rh", "Rh", "Rh", "Y", "Rh", "Y", "Rh", "Rh", "Rh", "Y", "Rh", "Y"], "cartesian_positions_angstrom": [[-1.566, 3.75, -14.652], [-4.084, -0.464, -14.648], [-3.961, 2.22, -14.632], [-1.596, 0.919, -12.867], [-0.032, 3.666, -12.512], [-3.191, -1.84, -12.374], [-1.62, 2.733, -10.787], [-3.146, -0.015, -10.785], [-4.786, -2.722, -10.785], [-3.204, 1.796, -10.032], [-1.542, 4.608, -10.031], [-0.023, 1.877, -10.029], [-3.189, 1.838, -8.115], [-1.585, 4.602, -8.114], [-4.781, -0.913, -8.112], [-3.183, -0.001, -7.448], [-4.777, -2.756, -7.448], [-1.596, 2.763, -7.448], [-3.186, -0.0, -5.518], [0.002, 0.002, -5.518], [-1.594, 2.762, -5.518], [0.001, 1.842, -4.858], [-1.592, -0.919, -4.858], [-3.187, 1.841, -4.858], [0.0, 1.841, -2.917], [-1.594, -0.92, -2.917], [-3.188, 1.841, -2.917], [-3.188, 0.0, -2.277], [0.0, 0.0, -2.277], [-1.594, 2.761, -2.277], [-3.188, 0.0, -0.32], [0.0, 0.0, -0.32], [-1.594, 2.761, -0.32], [0.0, 1.841, 0.32], [-1.594, -0.92, 0.32], [-3.188, 1.841, 0.32], [0.0, 1.841, 2.277], [-1.594, -0.92, 2.277], [-3.188, 1.841, 2.277], [-3.188, 0.0, 2.917], [0.0, 0.0, 2.917], [-1.594, 2.761, 2.917], [-3.188, -0.002, 4.883], [-0.004, -0.002, 4.92], [-1.596, 2.762, 4.883], [-0.001, 1.865, 5.488], [-1.618, -0.934, 5.501], [-3.168, 1.829, 5.489], [-3.176, 1.834, 7.476], [-0.002, 1.855, 7.476], [-0.002, -0.002, 7.777], [-1.617, -0.933, 7.516], [-3.207, 0.011, 8.199], [-1.594, 2.743, 8.202], [-3.284, 0.07, 10.083], [-1.59, 2.657, 10.089], [-3.127, 1.78, 10.998], [-0.032, 1.948, 10.998], [-1.776, -1.01, 11.423], [-4.154, -2.348, 12.826], [-4.076, 0.447, 13.164], [-1.73, 1.797, 13.187], [-1.624, 4.507, 14.688], [-4.725, -1.133, 15.123], [-3.201, 1.738, 15.678], [-3.176, -1.066, 17.256], [-0.779, 3.05, 17.231], [-0.782, 0.305, 17.258], [-3.161, 1.674, 18.894], [-1.562, 4.41, 19.357], [-4.753, -1.089, 19.879]]}, "structure_relaxed_in_r2scan": {"lattice_angstrom": [[0.0, 5.523, 0.0], [-4.783, -2.761, 0.0], [1.741, 0.584, 35.959]], "species": ["Rh", "Rh", "Rh", "Y", "Rh", "Y", "N", "N", "N", "Ga", "Ga", "Ga", "N", "N", "N", "Ga", "Ga", "Ga", "N", "N", "N", "Ga", "Ga", "Ga", "N", "N", "N", "Ga", "Ga", "Ga", "N", "N", "N", "Ga", "Ga", "Ga", "N", "N", "N", "Ga", "Ga", "Ga", "N", "N", "N", "Ga", "Ga", "Ga", "N", "N", "Ga", "N", "Ga", "Ga", "N", "N", "Ga", "Ga", "Y", "Rh", "Rh", "Rh", "Y", "Rh", "Y", "Rh", "Rh", "Rh", "Y", "Rh", "Y"], "cartesian_positions_angstrom": [[-1.664, 3.786, -14.765], [-4.12, -0.334, -14.627], [-4.085, 2.389, -14.734], [-1.644, 0.959, -12.981], [-0.186, 3.964, -12.545], [-3.195, -1.791, -12.406], [-1.622, 2.71, -10.781], [-3.143, -0.05, -10.744], [-4.759, -2.753, -10.751], [-3.19, 1.772, -10.044], [-1.546, 4.584, -10.043], [-0.023, 1.86, -10.045], [-3.182, 1.816, -8.101], [-1.576, 4.576, -8.1], [-4.778, -0.935, -8.106], [-3.177, -0.023, -7.456], [-4.771, -2.779, -7.455], [-1.589, 2.741, -7.45], [-3.183, -0.012, -5.513], [0.005, -0.009, -5.512], [-1.59, 2.75, -5.509], [0.005, 1.831, -4.86], [-1.589, -0.93, -4.861], [-3.185, 1.831, -4.861], [0.0, 1.841, -2.917], [-1.594, -0.92, -2.917], [-3.188, 1.841, -2.917], [-3.188, 0.0, -2.277], [0.0, 0.0, -2.277], [-1.594, 2.761, -2.277], [-3.188, 0.0, -0.32], [0.0, 0.0, -0.32], [-1.594, 2.761, -0.32], [0.0, 1.841, 0.32], [-1.594, -0.92, 0.32], [-3.188, 1.841, 0.32], [0.0, 1.841, 2.277], [-1.594, -0.92, 2.277], [-3.188, 1.841, 2.277], [-3.188, 0.0, 2.917], [0.0, 0.0, 2.917], [-1.594, 2.761, 2.917], [-3.184, -0.002, 4.867], [-0.002, -0.002, 4.855], [-1.592, 2.765, 4.866], [0.002, 1.832, 5.503], [-1.586, -0.916, 5.524], [-3.193, 1.846, 5.502], [-3.195, 1.85, 7.44], [0.005, 1.825, 7.442], [0.018, 0.006, 8.181], [-1.585, -0.916, 7.488], [-3.205, 0.014, 8.083], [-1.587, 2.739, 8.085], [-3.308, 0.081, 9.995], [-1.602, 2.648, 10.001], [-3.227, 1.873, 10.777], [-0.012, 1.866, 10.803], [-1.627, -0.912, 11.082], [-4.133, -2.306, 12.768], [-4.1, 0.486, 12.992], [-1.746, 1.846, 13.01], [-1.673, 4.529, 14.422], [-4.813, -1.044, 14.981], [-3.247, 1.757, 15.473], [-3.2, -1.051, 17.049], [-0.828, 3.088, 17.054], [-0.822, 0.313, 17.046], [-3.178, 1.649, 18.686], [-1.598, 4.429, 19.159], [-4.768, -1.117, 19.649]]}}], "notes_on_the_results": {"notes": ["the search could add or remove atoms at the chemical potentials given, as if from a reservoir, and the interface energy includes what that gained; had the two crystals been their only source, with pure elements left over, the same cells would give 1.17 J/m², or less if those elements reacted in turn"]}, "run_times": ["structure search with the learned potential PET-MAD (71 atoms): 366 s on 16 vCPUs (AMD EPYC).", "r²SCAN relaxation in our DFT code (71 atoms): 224 s on 16 vCPUs (AMD EPYC).", "r²SCAN single point in our DFT code (71 atoms): 354 s on 16 vCPUs (AMD EPYC)."]}